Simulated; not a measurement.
{"formula": "Hf2Ta3Ge4", "space_group": "P2_1/c", "property": "electric field gradients and quadrupole couplings", "method": {"name": "r²SCAN", "program": "dft", "known_error": "In our tests on 74 crystals, 83 quadrupole couplings of various elements lay typically 10% from the measured ones, and within 25% four times in five, though small ones can be far off."}, "notes": ["The gradients are for atoms at rest. Vzz is the tensor's principal value of largest size. A coupling is the size of eQVzz/h, for the isotope's tabulated quadrupole moment Q (Stone, IAEA, INDC(NDS)-0833, 2021). A site's number counts its element's sites in the structure's order.", "Spin–orbit coupling is left out, which can move the gradients at and beside Hf and Ta. In our tests it moved some heavy elements' by next to nothing, and Bi's in Bi₂Se₃ by over half."], "caution": "Some of these results are doubtful; see the notes after them.", "structure": {"cell": {"a": 6.95, "b": 6.939, "c": 6.824, "beta": 110.16}, "sites": [["Hf", "4e", 0.3157, 0.1688, 0.4495], ["Ta", "2a", 0, 0, 0], ["Ta", "4e", 0.25, 0.6745, 0.2561], ["Ge", "4e", 0.0139, 0.1326, 0.6356], ["Ge", "4e", 0.4203, 0.5331, 0.6535]], "relaxed_in": "r²SCAN", "starting_structure": "a calculated one from the Alexandria database"}, "values": {"sites": {"Hf": {"Vzz_1e21_V_per_m2": 8.81, "asymmetry": 0.36, "isotope": "177Hf", "quadrupole_coupling_size_MHz": 718, "highest_NQR_line_MHz": 152}, "Ta1": {"Vzz_1e21_V_per_m2": 12.2, "asymmetry": 0.32, "isotope": "181Ta", "quadrupole_coupling_size_MHz": 937, "highest_NQR_line_MHz": 199}, "Ta2": {"Vzz_1e21_V_per_m2": 11.0, "asymmetry": 0.54, "isotope": "181Ta", "quadrupole_coupling_size_MHz": 839, "highest_NQR_line_MHz": 174}, "Ge1": {"Vzz_1e21_V_per_m2": 8.49, "asymmetry": 0.56, "Vzz_axis": "at 24° to its shortest bond (to Ge)", "isotope": "73Ge", "quadrupole_coupling_size_MHz": 40.2, "highest_NQR_line_MHz": 6.53}, "Ge2": {"Vzz_1e21_V_per_m2": -8.68, "asymmetry": 0.75, "Vzz_axis": "at 35° to its shortest bond (to Ta)", "isotope": "73Ge", "quadrupole_coupling_size_MHz": 41.1, "highest_NQR_line_MHz": 6.53}}}, "ground_state": {"method": "r²SCAN", "program": "dft", "energy_above_hull_meV_per_atom": 0, "magnetic_order": "none"}, "notes_on_the_results": {"notes": ["By Löwdin's projections, Ge1's p orbital along the axis of Vzz holds 0.94 electrons, and the two across it 1.07 each on average; Ge2's p orbital along the axis of Vzz holds 1.09 electrons, and the two across it 1.00 each on average. These counts move charge from anions to cations, so they compare only between sites with like neighbours, and to about 0.03 electron. In our tests an imbalance of under 0.2 electron followed the gradient poorly.", "At Hf, Ta1 and Ta2, a coarser mesh of k-points may change the gradient by up to a quarter, or by 0.04 × 10²¹ V/m² where it is small."]}, "run_times": {"this_property": ["r²SCAN single point with electric field gradients, 2 runs (18 atoms): 16 s (280 k-points) and 52 s (630 k-points) on 16 vCPUs.", "r²SCAN single point (18 atoms, 280 k-points): 26 s on 16 vCPUs (AMD EPYC).", "Together these used 25 vCPU-minutes."]}}